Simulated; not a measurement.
{"formula": "ZnMnF4", "space_group": "P2_1/c", "property": "altermagnetism and spin splitting", "method": {"name": "r²SCAN+U (U = 1.7 eV on Mn)", "program": "dft", "known_error": "Its classing of a given order agreed with a second analysis for all 137 antiferromagnets in our tests, so it is as sure as the calculated order and structure."}, "notes": ["In the calculated order, spins are opposed in all of the Mn–Mn pairs at 3.75 Å and in none at 4.82 Å. The real crystal's pattern can be another.", "The remaining notes are on the crystal's structure and ground state.", "In our tests on five chlorides and bromides, the gap in r²SCAN with a U was up to 1.5 eV too narrow. We have tested no fluoride, whose gap may be several eV too narrow.", "r²SCAN+U can choose the wrong magnetic order, or give one to a crystal that really has none."], "caution": "Some of these results are doubtful; see the notes after them.", "structure": {"cell": {"a": 5.746, "b": 4.818, "c": 5.751, "beta": 111.73}, "sites": [["Zn", "2a", 0, 0, 0], ["Mn", "2d", 0.5, 0, 0.5], ["F", "4e", 0.1423, 0.2031, 0.3387], ["F", "4e", 0.3416, 0.6808, 0.6387]], "relaxed_in": "r²SCAN+U (U = 1.7 eV on Mn)", "starting_structure": "a calculated one from the Alexandria database"}, "values": {"is_altermagnet": false, "largest_spin_moment_within_a_sphere_μB": 4.24, "best_other_order_less_best_altermagnet_meV_per_magnetic_atom": -0.5}, "ground_state": {"method": "r²SCAN+U", "program": "dft", "energy_above_hull_meV_per_atom": 3, "magnetic_order": "antiferromagnetic"}, "notes_on_the_results": {"notes": ["It isn't an altermagnet, since a translation takes one spin's atoms to the other's, which makes the two spins' bands the same at every k-point. Of the orders that were searched, the best altermagnet lies within 0.5 meV per Mn of it, which is too close to rank. That compares the best order of each sort on the structure and k-points of the search's rougher runs, and so leaves out what each gains by relaxing."]}}